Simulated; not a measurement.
{"formula": "VCl5", "space_group": "P-1", "property": "orbital make-up of the electronic states", "method": {"name": "r²SCAN+rVV10, with Löwdin's projections of the states", "program": "our DFT code", "known_error": "In our tests on 61 crystals, our DFT code and VASP agreed within 0.05 eV on a centre and 1 point on a share nine times in ten, but another choice of orbitals often changes a share by 10 to 60% of itself, and typically moves a centre by 0.1 eV, or by 0.3 for an early metal's d and 0.7 for a metal's p."}, "notes": ["Our DFT code projects the states on free atoms' orbitals, made orthogonal by Löwdin's method, and our own script averages over energy, so counts and shares are approximate.", "A shell's centre is the mean energy of the middle 80% of its filled states, over all its element's atoms, and its marks are the means around their 10% and 90% points. Its count includes its share of the bonds, so a formally empty shell has one too.", "Energies are from the valence-band top, and states are counted down to −17 eV. A shell may have gaps between its marks, so its centre is a mean and needn't be a level. Weight in a distant band can pull a mark far out, and the centre too.", "The shares of the highest filled and the lowest empty state are means over any states that are degenerate with them. Those within 0.3 eV can differ, since a flatter band nearby can outweigh that state.", "The rest of the states lies in shells that aren't named, such as most elements' outer s, or in no orbital, as between the atoms. Most metals' empty p shells aren't projected on, so their neighbours' counts and shares take in part of that weight."], "caution": "The crystal's structure or ground state is in some doubt; see the notes after the results.", "values": {"filled_shells": {"V 3d": {"electrons_per_atom": 3.5, "centre_eV": null, "lower_mark_eV": null, "upper_mark_eV": -1.6}, "Cl 3p": {"electrons_per_atom": 5.2, "centre_eV": -2.03, "lower_mark_eV": -3.8, "upper_mark_eV": -0.3}}, "shares_within_0.3_eV_of_the_valence_band_top_percent": {"Cl 3p": 98, "V 3d": 2}, "shares_within_0.3_eV_of_the_conduction_band_bottom_percent": {"V 3d": 72, "Cl 3p": 27, "the rest": 1}, "shares_of_the_highest_filled_state_percent": {"Cl 3p": 98, "V 3d": 2}, "shares_of_the_lowest_empty_state_percent": {"V 3d": 77, "Cl 3p": 22, "the rest": 1}}, "structure": {"cell": {"a": 5.955, "b": 6.464, "c": 8.776, "alpha": 108.9, "beta": 90.97, "gamma": 116.07}, "sites": [["V", "2i", 0.1074, 0.2239, 0.224], ["Cl", "2i", 0.0738, 0.8161, 0.5698], ["Cl", "2i", 0.1192, 0.6221, 0.8503], ["Cl", "2i", 0.2409, 0.1839, 0.956], ["Cl", "2i", 0.3043, 0.0117, 0.2485], ["Cl", "2i", 0.4436, 0.5756, 0.3306]], "relaxed_in": "r²SCAN+rVV10", "starting_structure": "a calculated one from the Materials Project"}, "ground_state": {"method": "r²SCAN+rVV10", "program": "our DFT code", "energy_above_hull_meV_per_atom": 0, "magnetic_order": "none"}, "notes_on_the_results": {"notes": ["Part of V 3d lies far down, among the s bands, which pull its lower mark down to −6.9 eV, and can pull its centre too, which comes out at −3.14 eV, so neither is given as a value.", "The remaining notes are on the crystal's structure and ground state.", "In our tests on crystals of molecules, so narrow a gap in r²SCAN+rVV10 was typically 25 to 40% narrower than HSE06's."]}, "run_times": {"this_property": ["Our DFT code, r²SCAN+rVV10 single point with density of states (12 atoms, 75 k-points, 847-point k-mesh for the density of states): 39 s on 16 vCPUs (AMD EPYC)."]}}